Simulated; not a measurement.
{"material": "amorphous SiO₂/largely crystalline HfO₂ with an oxide layer of Tb, at 10.9×10¹⁴ cations/cm²", "family": "thinner and thicker dipole layers between amorphous silica and largely crystalline hafnia", "design": {"dopant": "Tb", "codopant": null, "share": 50, "cations": 12}, "added_cations_1e14_per_cm2": {"Tb": 10.88}, "method": "Learned potentials made this structure. NEP89 quenched the two films, and PET-MAD relaxed them, and then, with every mass set to 25 u, melted the middle of the stack at 5000 K, held it at 3200 K for 4.5 ps, cooled it to 1400 K in 9 ps and then to 100 K, and relaxed it. r²SCAN in our DFT code at 500 eV (PAW, Γ point, dipole correction) then relaxed it for up to 12 steps, towards 0.12 eV/Å. Atoms tagged 0 stayed where the potentials put them, and those tagged 2 moved as one body. The undoped stacks' and crystalline oxides' values were calculated beforehand in our DFT code, with the same PAW files. A threshold shift is the vacuum step of a blank, which is the same stack with a layer of HfO₂, less this stack's. The learned potential is poor for open 4f shells, so it melted Y in place of Tb, and only the DFT relaxation tells the two apart. There Tb is trivalent, with its 4f electrons held in the core, so their levels are left out of the gap. The blank's layer has as many cations as this one. What HSE06 adds to the blank is taken from a blank with eight. No cell was tested for whether bonds still join the silica to the hafnia.", "check_against_measurements": "At this dose the method failed its check. With La, Al and Y, mean shifts from the blank were 0.37 V off, where predicting no shift gives 0.29, though the three came out in the measured order. From the stack with no layer, which wasn't the check's zero, they were 0.20 V off. The measured values were interpolated or scaled from other doses, and the other elements and quantities are unchecked at this one. No measured shift was compared for Tb.", "limits": "There is no silicon channel, gate metal or fixed charge, and the layer was put at the interface by hand. The potentials have no explicit long-range electrostatics. PET-MAD's energies favour large dipoles more than r²SCAN's do, so it probably exaggerates differences between layers. The slab's free faces can set its gap. The melt's height is fixed by an assumed volume for each oxide, which the added thickness mostly repeats.", "note": "This is one small glass. Its step scatters from glass to glass by 0.6 to 1.2 V, depending on the layer, so only the mean of many is a prediction. A state's shares are as our DFT code divides it among the atoms, and another division would give other shares.", "caution": "Some of these results are doubtful; see the notes after them.", "zero_of_the_shifts": "The blank only adds HfO₂ to HfO₂, which should shift nothing, yet its vacuum step lies 0.41 ± 0.05 V from that of the stack with no layer, for an unknown cause. So the zero of these shifts is unsure by about that much, and those from the blank were mostly more negative than the measured ones.", "threshold_shift_of_all_cells_V": {"mean": -0.633, "standard_error": 0.089, "cells": 128, "mean_from_the_stack_with_no_layer": -0.223}, "r2SCAN": {"vacuum_step_hafnia_less_silica_eV": -1.23, "slab_gap_eV": 4.42, "highest_filled_state_shares": {"Si": 0.0, "O": 0.95, "Hf": 0.05, "Tb": 0.0}, "lowest_empty_state_shares": {"Si": 0.02, "O": 0.55, "Hf": 0.3, "Tb": 0.13}, "threshold_shift_V": -0.49, "largest_force_left_eV_per_angstrom": 0.477, "dopants": {"Tb": {"effective_coordination_number": 5.32, "oxygen_bond_angstrom": 2.285, "share_of_its_oxygens_on_Si": 0.68, "share_of_its_oxygens_on_Hf": 0.32}}, "Si_O_Si_bridges": 34, "oxygens_on_one_Si": 28, "O_O_bonds": 0}, "structure_from_the_learned_potentials": {"cell_angstrom": [10.5, 10.5, 31.0], "elements": "Si O O Si Si O O O O Si O O O Si O Si O Si O O O O Si O Si Si Si Si O O Si O O O Si Si Si Si O O O O Si O O O Si O O O O O O O O Si O O O O O O O O O Si O Si O Si O Si O O O Hf O O Hf O Hf Hf Hf O O Hf Hf O Hf O O O Hf O Hf O O O O O Hf Hf O O Hf O Hf O O O O O O Hf Hf O O Hf O O O O O Hf O Hf O O O Hf O Hf O O O Hf Hf O O Hf O O O O O O Tb O O Tb O O O O Tb O Tb O Tb Tb Tb O O O Tb O O O Tb O O Tb Tb Tb", "tags": "011110101110101011011100011100110011010010000101001111111101111000100001212211212121211222211211112122212211112111122122121122222212211212112121111111111111111111111111111111", "positions_angstrom": [[6.169, 8.598, 8.606], [9.709, 6.481, 20.646], [8.856, 5.05, 10.318], [10.326, 0.62, 14.102], [8.072, 6.02, 11.305], [3.147, 6.063, 6.847], [3.345, 6.728, 11.118], [7.966, 6.501, 6.103], [5.328, 8.195, 9.971], [10.164, 9.82, 16.831], [0.093, 6.245, 14.654], [3.481, 0.656, 8.266], [5.082, 1.331, 10.283], [1.668, 5.991, 7.537], [9.588, 10.498, 15.461], [1.436, 3.488, 6.238], [8.681, 5.868, 12.784], [2.307, 2.3, 14.889], [7.749, 8.847, 8.797], [3.183, 4.697, 17.515], [3.24, 9.406, 11.261], [5.306, 5.78, 18.714], [9.06, 3.06, 6.583], [9.16, 4.525, 7.228], [2.323, 1.757, 8.454], [10.182, 4.2, 10.705], [5.727, 4.514, 12.141], [1.777, 6.528, 10.663], [2.502, 4.258, 5.225], [5.231, 5.897, 5.447], [9.025, 8.062, 9.374], [6.737, 3.335, 12.688], [0.892, 1.212, 8.976], [1.892, 6.64, 9.017], [4.25, 8.102, 11.222], [8.987, 5.251, 19.894], [6.396, 6.218, 6.591], [1.618, 7.833, 17.235], [6.425, 4.864, 7.528], [9.197, 1.808, 7.617], [0.724, 8.786, 16.207], [5.918, 7.503, 7.446], [6.14, 3.351, 6.951], [2.119, 2.193, 6.902], [5.834, 2.175, 8.02], [2.928, 2.784, 9.555], [3.899, 4.96, 5.874], [4.984, 8.259, 12.685], [10.445, 3.09, 5.643], [4.702, 3.563, 6.202], [6.493, 5.662, 11.259], [1.354, 1.017, 14.417], [1.028, 5.1, 10.965], [1.703, 3.68, 14.275], [10.266, 3.244, 9.444], [3.889, 2.407, 10.826], [4.591, 3.797, 11.245], [9.073, 0.984, 10.27], [7.493, 2.953, 6.068], [0.93, 7.647, 11.517], [8.499, 7.556, 10.896], [10.302, 8.991, 9.476], [2.004, 2.513, 16.515], [9.209, 6.753, 8.435], [0.376, 6.528, 6.616], [5.028, 0.92, 8.685], [0.667, 6.562, 17.479], [9.854, 1.72, 9.099], [5.696, 10.062, 8.185], [9.309, 6.097, 6.986], [1.32, 4.409, 7.598], [4.776, 5.009, 17.426], [7.344, 10.066, 23.958], [5.964, 0.084, 18.507], [2.09, 2.33, 25.723], [5.594, 3.702, 24.248], [8.919, 9.172, 17.623], [9.267, 1.809, 13.882], [3.846, 6.285, 25.351], [4.101, 3.342, 19.945], [2.094, 3.7, 24.25], [5.896, 9.915, 20.508], [9.093, 8.952, 24.25], [7.742, 0.495, 20.85], [5.596, 5.14, 25.774], [7.222, 2.232, 21.654], [0.513, 7.735, 21.552], [7.342, 7.54, 23.766], [0.346, 6.287, 25.351], [0.341, 7.539, 23.766], [9.093, 7.581, 25.724], [4.338, 8.742, 19.92], [1.662, 0.098, 19.515], [5.595, 10.39, 25.773], [3.176, 2.656, 18.184], [5.793, 8.728, 22.144], [2.156, 8.85, 22.173], [7.893, 4.719, 15.235], [2.091, 7.58, 25.726], [8.57, 1.387, 18.369], [2.093, 8.951, 24.252], [7.345, 6.286, 25.35], [3.838, 7.539, 23.767], [10.379, 0.982, 20.471], [0.344, 1.037, 25.348], [0.344, 10.064, 23.96], [0.322, 2.695, 21.35], [7.475, 8.607, 20.037], [2.605, 0.828, 21.093], [2.145, 8.834, 18.4], [0.34, 2.288, 23.764], [1.539, 2.463, 19.265], [9.017, 3.153, 22.132], [6.695, 1.86, 18.061], [7.455, 7.377, 21.64], [9.094, 10.39, 25.774], [3.837, 2.288, 23.765], [5.666, 4.724, 20.379], [0.345, 4.816, 23.961], [2.094, 10.389, 25.774], [2.06, 3.425, 22.104], [5.591, 2.331, 25.719], [9.07, 8.505, 22.19], [3.717, 7.606, 21.553], [2.096, 5.138, 25.775], [3.844, 1.037, 25.349], [9.091, 2.331, 25.72], [3.844, 4.815, 23.96], [5.591, 7.581, 25.722], [9.094, 3.702, 24.248], [6.86, 3.052, 19.809], [7.344, 1.038, 25.347], [3.843, 10.064, 23.96], [0.225, 9.09, 20.055], [3.854, 1.858, 14.647], [5.593, 8.952, 24.25], [3.742, 2.286, 21.668], [7.339, 2.291, 23.763], [5.596, 3.536, 22.134], [9.017, 10.099, 19.551], [9.095, 5.14, 25.774], [3.335, 0.66, 18.272], [7.345, 4.817, 23.958], [2.144, 6.576, 21.077], [5.365, 9.115, 15.631], [5.271, 3.372, 17.406], [4.387, 0.145, 13.076], [9.974, 3.927, 19.898], [3.146, 1.571, 11.955], [5.822, 7.179, 14.465], [5.4, 1.056, 21.543], [5.212, 5.184, 13.508], [5.351, 6.332, 21.503], [7.929, 8.008, 14.672], [9.727, 4.171, 14.047], [6.56, 0.407, 13.233], [9.082, 6.151, 16.514], [2.975, 7.389, 16.478], [1.743, 5.255, 15.898], [10.292, 2.726, 17.914], [7.217, 10.184, 15.19], [10.306, 4.206, 16.366], [7.605, 5.384, 20.845], [0.355, 0.393, 17.835], [9.759, 7.684, 13.307], [9.796, 3.326, 11.993], [10.313, 10.003, 12.909], [5.295, 5.597, 16.039], [8.038, 1.7, 12.059], [8.484, 5.382, 18.387], [6.876, 1.705, 16.09], [1.052, 9.818, 10.927], [4.245, 9.174, 17.625], [6.104, 3.6, 15.015]]}, "structure_after_r2SCAN": {"cell_angstrom": [10.5, 10.5, 31.0], "elements": "Si O O Si Si O O O O Si O O O Si O Si O Si O O O O Si O Si Si Si Si O O Si O O O Si Si Si Si O O O O Si O O O Si O O O O O O O O Si O O O O O O O O O Si O Si O Si O Si O O O Hf O O Hf O Hf Hf Hf O O Hf Hf O Hf O O O Hf O Hf O O O O O Hf Hf O O Hf O Hf O O O O O O Hf Hf O O Hf O O O O O Hf O Hf O O O Hf O Hf O O O Hf Hf O O Hf O O O O O O Tb O O Tb O O O O Tb O Tb O Tb Tb Tb O O O Tb O O O Tb O O Tb Tb Tb", "tags": "011110101110101011011100011100110011010010000101001111111101111000100001212211212121211222211211112122212211112111122122121122222212211212112121111111111111111111111111111111", "positions_angstrom": [[6.169, 8.598, 8.606], [10.124, 6.412, 20.537], [8.704, 4.909, 10.358], [10.477, 0.562, 14.081], [8.084, 5.951, 11.408], [3.147, 6.063, 6.847], [3.363, 6.595, 11.094], [7.966, 6.501, 6.103], [5.383, 8.093, 9.952], [10.579, 9.695, 16.69], [0.378, 6.1, 14.663], [3.481, 0.656, 8.266], [5.031, 1.333, 10.309], [1.668, 5.991, 7.537], [9.782, 10.293, 15.391], [1.436, 3.488, 6.238], [8.922, 5.751, 12.771], [2.655, 2.234, 14.58], [7.749, 8.847, 8.797], [3.737, 4.76, 17.568], [3.294, 9.283, 11.027], [5.933, 5.656, 18.795], [9.06, 3.06, 6.583], [9.16, 4.525, 7.228], [2.323, 1.757, 8.454], [10.131, 4.181, 10.674], [5.663, 4.445, 12.316], [1.775, 6.506, 10.648], [2.502, 4.258, 5.225], [5.231, 5.897, 5.447], [9.007, 8.038, 9.404], [6.765, 3.313, 12.747], [0.892, 1.212, 8.976], [1.892, 6.64, 9.017], [4.262, 7.968, 11.149], [9.582, 4.982, 20.016], [6.396, 6.218, 6.591], [2.09, 7.766, 16.932], [6.425, 4.864, 7.528], [9.197, 1.808, 7.617], [1.127, 8.702, 15.953], [5.918, 7.503, 7.446], [6.14, 3.351, 6.951], [2.119, 2.193, 6.902], [5.834, 2.175, 8.02], [2.982, 2.891, 9.423], [3.899, 4.96, 5.874], [4.947, 8.226, 12.616], [10.445, 3.09, 5.643], [4.702, 3.563, 6.202], [6.478, 5.668, 11.554], [1.413, 1.118, 14.533], [0.946, 5.12, 10.925], [2.017, 3.623, 14.008], [10.25, 3.253, 9.398], [3.761, 2.428, 10.778], [4.515, 3.708, 11.418], [9.083, 0.943, 10.23], [7.493, 2.953, 6.068], [1.008, 7.648, 11.517], [8.49, 7.461, 10.899], [10.284, 8.959, 9.521], [2.959, 2.674, 16.163], [9.209, 6.753, 8.435], [0.376, 6.528, 6.616], [5.028, 0.92, 8.685], [1.209, 6.478, 17.319], [9.854, 1.72, 9.099], [5.696, 10.062, 8.185], [9.309, 6.097, 6.986], [1.32, 4.409, 7.598], [5.344, 4.986, 17.476], [7.848, 9.777, 23.931], [6.405, -0.167, 18.514], [2.594, 2.041, 25.696], [6.099, 3.412, 24.221], [9.523, 8.897, 17.618], [9.322, 1.662, 13.858], [4.35, 5.996, 25.324], [4.575, 3.154, 19.932], [2.598, 3.411, 24.223], [6.361, 9.626, 20.481], [9.598, 8.663, 24.224], [8.193, 0.2, 20.834], [6.101, 4.851, 25.747], [7.711, 1.933, 21.634], [1.033, 7.61, 21.471], [7.847, 7.251, 23.739], [0.85, 5.998, 25.324], [0.845, 7.25, 23.739], [9.598, 7.292, 25.697], [4.746, 8.531, 19.903], [2.053, 0.09, 19.241], [6.1, 10.101, 25.746], [3.643, 2.664, 18.057], [6.289, 8.453, 22.112], [2.687, 8.629, 22.15], [8.456, 4.441, 15.329], [2.595, 7.291, 25.699], [8.89, 1.088, 18.216], [2.597, 8.662, 24.225], [7.85, 5.997, 25.323], [4.343, 7.25, 23.74], [10.714, 0.938, 20.117], [0.848, 0.748, 25.321], [0.848, 9.775, 23.933], [0.914, 2.313, 21.448], [7.946, 8.328, 19.982], [2.679, 0.877, 21.05], [2.565, 8.809, 18.104], [0.844, 1.999, 23.737], [1.976, 2.343, 18.992], [9.523, 2.735, 22.128], [7.044, 1.623, 18.015], [7.997, 7.131, 21.6], [9.598, 10.101, 25.747], [4.342, 1.999, 23.738], [6.187, 4.46, 20.379], [0.85, 4.527, 23.934], [2.599, 10.1, 25.748], [2.593, 3.256, 22.115], [6.096, 2.042, 25.692], [9.575, 8.306, 22.155], [4.208, 7.336, 21.51], [2.601, 4.849, 25.748], [4.349, 0.748, 25.322], [9.595, 2.042, 25.693], [4.348, 4.526, 23.934], [6.096, 7.292, 25.695], [9.598, 3.413, 24.221], [7.365, 2.774, 19.798], [7.849, 0.749, 25.32], [4.348, 9.775, 23.934], [0.765, 9.024, 20.018], [4.031, 1.572, 14.061], [6.098, 8.663, 24.223], [4.202, 2.054, 21.619], [7.844, 2.002, 23.736], [6.09, 3.245, 22.113], [9.455, 9.857, 19.475], [9.599, 4.851, 25.747], [3.854, 0.643, 18.222], [7.849, 4.528, 23.931], [2.591, 6.404, 20.978], [5.726, 9.056, 15.648], [5.779, 3.339, 17.431], [4.565, 0.11, 12.531], [10.698, 3.813, 20.225], [2.837, 1.423, 11.613], [5.89, 7.205, 14.449], [5.787, 0.772, 21.457], [5.164, 5.044, 13.724], [5.837, 6.048, 21.508], [8.006, 7.997, 14.35], [10.177, 4.045, 13.986], [6.724, 0.304, 12.953], [9.635, 5.861, 16.604], [3.42, 7.283, 16.148], [2.297, 5.048, 15.803], [10.47, 2.708, 18.142], [7.441, 10.147, 14.886], [10.914, 3.989, 16.397], [8.158, 5.096, 20.883], [0.802, 0.357, 17.57], [9.983, 7.592, 13.331], [9.901, 3.233, 11.945], [10.557, 9.971, 12.881], [5.95, 5.611, 16.135], [8.112, 1.731, 12.0], [9.213, 4.705, 18.458], [7.053, 1.546, 16.044], [1.136, 9.871, 10.873], [4.712, 9.105, 17.586], [6.56, 3.573, 15.081]]}, "notes_on_the_results": {"known_limit": "Where our DFT code holds a lanthanide's 4f shell in the core, it uses pslibrary's PAW files with an added f projector. That projector was set by agreement with VASP, so a repeat in VASP isn't wholly independent. "}, "run_times": ["melt and quench of 2 cells with the learned potential PET-MAD, 64 runs (174 atoms): 2,714 to 5,619 s each on 4 vCPUs (AMD EPYC, Intel Xeon).", "r²SCAN relaxation in our DFT code, 128 runs (174 atoms): 144 to 793 s each on 16 vCPUs (AMD EPYC, Intel Xeon).", "HSE06 single point in our DFT code, 4 runs (174 atoms): 538 to 1,112 s each on 16 vCPUs (AMD EPYC, Intel Xeon)."]}